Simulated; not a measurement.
{"formula": "InGa14Bi", "space_group": "Amm2", "property": "orbital make-up of the electronic states", "method": {"name": "r²SCAN, with Löwdin's projections of the states", "program": "our DFT code", "known_error": "In our tests on 61 crystals, our DFT code and VASP agreed within 0.05 eV on a centre and 1 point on a share nine times in ten, but another choice of orbitals often changes a share by 10 to 60% of itself, and typically moves a centre by 0.1 eV, or by 0.3 for an early metal's d and 0.7 for a metal's p."}, "notes": ["Our DFT code projects the states on free atoms' orbitals, made orthogonal by Löwdin's method, and our own script averages over energy, so counts and shares are approximate.", "A shell's centre is the mean energy of the middle 80% of its filled states, over all its element's atoms, and its marks are the means around their 10% and 90% points. Its count includes its share of the bonds, so a formally empty shell has one too.", "Energies are from the Fermi level, and states are counted down to −17 eV. A shell may have gaps between its marks, so its centre is a mean and needn't be a level. Weight in a distant band can pull a mark far out, and the centre too.", "Densities of states are of both spins, and are converged to about 5%, except beside narrow peaks and in dips. Those at the Fermi level are averaged over about 0.1 eV, so beside a steep edge they take in its tail.", "The rest of the states lies in shells that aren't named, such as most elements' outer s, or in no orbital, as between the atoms.", "These states are calculated without spin–orbit coupling, which would split Bi 6p and In 5p."], "caution": "The crystal's structure or ground state is in some doubt; see the notes after the results.", "values": {"filled_shells": {"In 5s": {"electrons_per_atom": 1.2, "centre_eV": -4.61, "lower_mark_eV": -8.6, "upper_mark_eV": -1.1}, "In 5p": {"electrons_per_atom": 1.6, "centre_eV": -3.75, "lower_mark_eV": null, "upper_mark_eV": -0.5}, "Ga 4s": {"electrons_per_atom": 1.2, "centre_eV": -5.62, "lower_mark_eV": -9.9, "upper_mark_eV": -1.4}, "Ga 4p": {"electrons_per_atom": 1.8, "centre_eV": -4.04, "lower_mark_eV": null, "upper_mark_eV": -0.7}, "Bi 6s": {"electrons_per_atom": 1.7, "centre_eV": -10.66, "lower_mark_eV": -12.0, "upper_mark_eV": -4.1}, "Bi 6p": {"electrons_per_atom": 2.9, "centre_eV": -2.96, "lower_mark_eV": -6.7, "upper_mark_eV": -0.7}}, "states_at_the_fermi_level_per_eV_per_atom": 0.4, "mean_states_per_eV_per_atom_in_ranges_from_the_fermi_level": {"−1.5 to 0 eV": 0.39, "−0.3 to 0 eV": 0.37, "0 to 0.3 eV": 0.4, "0 to 1.5 eV": 0.4}, "shares_at_the_fermi_level_percent": {"Ga 4p": 63, "Ga 4s": 21, "Bi 6p": 6, "In 5p": 5, "In 5s": 2, "Bi 6s": 1, "the rest": 2}, "states_at_the_fermi_level_per_eV_per_atom_of_its_element": {"In 5s": 0.12, "In 5p": 0.32, "Ga 4s": 0.097, "Ga 4p": 0.29, "Bi 6s": 0.048, "Bi 6p": 0.39}}, "structure": {"cell": {"a": 7.625, "b": 7.761, "c": 10.935}, "sites": [["In", "2a", 0, 0, 0], ["Ga", "2b", 0.5, 0, 0.0714], ["Ga", "2b", 0.5, 0, 0.5866], ["Ga", "4c", 0.2995, 0, 0.7943], ["Ga", "4c", 0.3138, 0, 0.282], ["Ga", "4d", 0, 0.202, 0.7652], ["Ga", "4e", 0.5, 0.2523, 0.9062], ["Ga", "8f", 0.2512, 0.2466, 0.5987], ["Bi", "2a", 0, 0, 0.4345]], "relaxed_in": "r²SCAN", "starting_structure": "a calculated one from the Alexandria database"}, "ground_state": {"method": "r²SCAN", "program": "our DFT code", "energy_above_hull_meV_per_atom": 137, "magnetic_order": "none"}, "notes_on_the_results": {"notes": ["Part of In 5p lies far down, among the s bands, which pull its lower mark down to −9.1 eV, so that isn't given as a value.", "Part of Ga 4p lies far down, among the s bands, which pull its lower mark down to −9.3 eV, so that isn't given as a value.", "Within 1.5 eV of the Fermi level the density of states, per eV and atom and averaged over about 0.1 eV, is highest (0.45) at +1.20 eV. Within 1.5 eV of the Fermi level it is lowest (0.36) at −0.65 eV.", "The remaining notes are on the crystal's structure and ground state.", "The crystal's relaxation moved far from the starting structure."]}, "run_times": {"this_property": ["Our DFT code, r²SCAN single point with density of states (16 atoms, 180 k-points, 1,089-point k-mesh for the density of states): 2.7 min on 16 vCPUs (Intel Xeon)."]}}